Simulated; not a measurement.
{"defect": "H in place of O", "place": "9.0 Å from the electrode's outer plane at interface 1, in the amorphous HfO₂", "stack": "amorphous HfO₂ between Ru(0001) electrodes", "series": ["H in place of O, in a stack of amorphous HfO₂ between Ru(0001) electrodes, by its depth", "Impurities in place of O in the middle of the oxide, in a stack of amorphous HfO₂ between Ru(0001) electrodes, by the element", "H in place of O in the middle of the oxide, for amorphous HfO₂ between electrodes, by the electrode"], "model": "The clean cell has 204 atoms and an area of 95 Å², with sides of 9.8 and 9.8 Å. It repeats the electrode and the oxide with no vacuum, so it's a shorted capacitor with two interfaces, whose outer planes of metal are 19.0 Å apart. The electrode is 5 atomic planes of hcp Ru(0001). It has r²SCAN's lattice. The oxide has its exact formula, with no further oxygen for the electrode. So thin a glass lies partly in layers along the electrodes. The learned potential PET-MAD melted the oxide and cooled it over 19 ps to its bulk's density, with springs that kept the electrode whole and the layers from mixing. r²SCAN took the lowest of 2 such stacks, tried 14 local disturbances on it (none of the last round lowered it by over 0.06 eV), and relaxed its atoms and period. It is one model, and a real interface has many structures. A barrier comes from a straight line through the oxide's inner potentials, extended towards the metal, though in a glass they can bend. ", "method": "Plane-wave PAW DFT, with waves that fade out about a cutoff of 510 eV and end at 561, a shifted 2×2×1 k-mesh and 0.2 eV of Gaussian smearing, extrapolated to none. The meta-GGA r²SCAN and the screened hybrid HSE06 each relaxed all the atoms, and the meta-GGA LAK is a single point on r²SCAN's structures. Each functional's last run had a search for lower electronic states, and a free spin unless a note says otherwise. A hybrid gives the oxide the widest gap of these, and is the least suited to the metal. The learned potential PET-MAD relaxed 25 starts at this site. r²SCAN relaxed 3 of the resulting forms, and then the lowest with its ions moved as for a higher and a lower charge. HSE06 began from r²SCAN's lowest, from any near rival of another charge, and with those moves if a level lay near the Fermi level. Before r²SCAN's lowest form was chosen, another learned potential relaxed 64 distortions of the best so far, and r²SCAN relaxed 2 of the new forms that it gave. The lattice is the clean stack's. Every formation energy includes r²SCAN's step to a 4×4×1 mesh, which is +0.01 eV. The oxide's band edges are its bulk's in the same functional, lined up by the potential at its inner atoms. A glass's lie in the tails of its bands. The cell is neutral, so any charge on the defect comes from the electrodes, whose Fermi level sets it. Every value is for this cell's 10.5 × 10¹³ defects per cm², with no correction to a lone defect. Inside the oxide that density favours smaller charges, lowers a positive defect's levels and raises a negative one's. No value has vibrations or temperature.", "known_errors": "Against 10 measured barriers for electrons, in stacks with stoichiometric interfaces, HSE06 was 1.34 eV off on average (42% of their size), mostly too low. That failed our check, as it did no better between like cases than predicting no change. Against 8 measured barriers for electrons, in stacks with oxidised interfaces, HSE06 was 0.80 eV off on average (25% of their size), mostly too low. That failed our check, as it did no better between like cases than predicting no change. A defect's shift of the barrier had the measured sign in 9 of 9 cases in HSE06, as a median over sites, though 7 of those medians were under 0.1 eV. No formation energy or size of a shift was checked. Where this model's barriers differ from a real gate's, a defect inside the oxide can take another charge there, and its energy differs by about its charge times that. In r²SCAN, doubling the cell's area (at one k-point) lowered the formation energies of charged defects inside the oxide by 0.07 to 0.21 eV in HfO₂ (four cases, averaging 3.5% of their mean size) and by 0.4 to 0.5 eV in SiO₂ (three, 23%). It moved two in amorphous Al₂O₃ by −0.1 and +0.7 eV, the second of which had rebuilt the small cell's glass, and two at an interface by up to 0.06 eV. A harder search, from other random starts, agreed within 0.02 eV in 22 of 23 sampled cases, and lowered one O vacancy in a glass by 1.4 eV (23%). Both used only PET-MAD. Further starts from another learned potential lowered 5 of 50 cases by over 0.1 eV, by a median of 0.4 eV (19%) and up to 4.8, and the method says whether this case had those. No search annealed, so a lower form can still be missed, above all in a glass.", "notes": ["In r²SCAN O143 and O113 have moved in a chain, so in effect one O has left its site, 4.7 Å from the electrode's outer plane at interface 1, in the amorphous HfO₂, for a place 4.8 Å away and 8.9 Å from the electrode's outer plane at interface 1, in the amorphous HfO₂. So the values are of the defect together with that rearrangement.", "The values in LAK are of another structure than r²SCAN's lowest, which doesn't have the same rearrangement.", "In HSE06 and r²SCAN the bonding also changed over 5 Å from the defect (Hf126–O187, Ru71–O183, O105–Hf126 and Hf144–O147), which is particular to this model, and the bands' shifts include that dipole.", "In LAK charge +3 is only 0.11 eV higher, and may well be the lower for a lone defect.", "In r²SCAN charge +1 is only 0.02 eV higher.", "By a continuum model that is good to about a factor of two, with a charge of +3 its periodic copies raise the formation energy by roughly 0.6 eV, against a lone defect's between the same electrodes.", "With a free spin HSE06 makes a false magnet of this electrode (0.26 μB on its average atom), so its values here have no spin."], "conventions": "A formation energy exchanges atoms with H₂ molecules and O₂ molecules. Edges and peaks count from the Fermi level, and the near atoms' places from the defect, with z rising through the oxide from interface 1 to 2. The barrier runs from the Fermi level to the oxide's conduction edge, and HSE06's is for its own relaxed stack. The bands' shift fades towards a far electrode because the two are shorted. A peak is one in the density of Kohn–Sham states on the oxide's atoms near the defect, between −5 and +2.8 eV, and isn't a charge transition level. An orbital of both spins that lay wholly on those atoms would count as two states. The defect's charge state counts from the clean site, and is inferred from the count of electrons, the spin and the electrode's gain of Bader electrons, where those agree. Other charge states are given if they were found within 0.7 eV in r²SCAN, or 0.35 in HSE06. The electrode's gain is a tenth to four fifths of the charge, since the oxide's polarisation offsets part of it, and its outer layer can take part.", "the_site_in_the_clean_stack_in_r²SCAN": [{"atom": "O199", "bonds_angstrom": ["Hf 1.98", "Hf 2.12", "Hf 2.51"], "bader_charge": -1.33}], "formation_energy_eV": {"HSE06": 2.83, "LAK": 3.52, "r²SCAN": 3.47}, "inferred_charge_state": {"HSE06": "+3", "LAK": "+1", "r²SCAN": "+3"}, "other_charge_states_found_eV_higher": {"HSE06": {"+1": 0.31}, "LAK": {"+3": 0.11}, "r²SCAN": {"+1": 0.02}}, "electron_barrier_of_the_clean_interface_eV": {"HSE06": 2.27, "LAK": 1.93, "r²SCAN": 1.87}, "agreement_of_the_functionals": {"formation_energy": "the same sign in all, with a spread of 0.69 eV, or 21% of its mean size"}, "relaxed_structure": {"HSE06": {"bonds_angstrom": {"H205": {"O113": 0.99}}, "new_bonds_between_host_atoms_angstrom": {"Hf83–O113": 2.09, "Hf83–O123": 2.23, "O116–Hf185": 2.16, "Hf126–O187": 2.1, "O130–Hf164": 2.35, "O131–Hf193": 2.57, "Hf138–O143": 2.09}, "broken_bonds_angstrom": {"Ru71–O183": 2.66, "Hf94–O113": 4.36, "Hf94–O116": 3.18, "Hf98–O143": 4.26, "O105–Hf126": 2.98, "O113–Hf146": 3.82, "O123–Hf185": 3.51, "Hf126–O145": 3.3, "O128–Hf129": 3.38, "O143–Hf182": 4.38, "O143–Hf186": 3.08, "Hf144–O147": 3.32}, "largest_move_of_a_host_atom_angstrom": {"within 5 Å": 2.46, "beyond": 0.65}, "near_atoms_angstrom": {"H205": [0.0, 0.0, 0.0], "O113": [0.69, -0.69, -0.12], "O128": [-1.19, 0.96, 0.42], "Hf164": [-2.08, -0.72, 1.19], "Hf193": [-0.4, 2.37, -0.81], "O76": [1.32, 1.55, -1.57], "Hf83": [0.98, -2.07, 1.43], "Hf138": [2.6, -0.09, -0.78], "O109": [-0.56, -0.92, 2.61], "O123": [-1.12, -2.52, 0.81], "O81": [-2.52, -0.76, -1.17], "O106": [2.57, 0.9, 1.04], "O97": [-0.88, 0.69, -2.79], "O100": [0.91, 3.13, 0.63], "O145": [2.84, -1.9, 0.13], "O188": [0.6, 1.71, 2.96], "O143": [2.15, -0.64, -2.75]}}, "r²SCAN": {"bonds_angstrom": {"H205": {"O113": 0.99}}, "new_bonds_between_host_atoms_angstrom": {"Hf83–O113": 2.1, "Hf83–O123": 2.23, "O116–Hf185": 2.16, "Hf126–O187": 2.19, "O130–Hf164": 2.35, "O131–Hf193": 2.68, "Hf138–O143": 2.08}, "broken_bonds_angstrom": {"Ru71–O183": 2.78, "Hf94–O113": 4.29, "Hf94–O116": 3.11, "Hf98–O143": 4.23, "O113–Hf146": 3.77, "O123–Hf185": 3.52, "Hf126–O145": 3.14, "O128–Hf129": 3.33, "O143–Hf186": 3.08, "Hf144–O147": 3.33}, "largest_move_of_a_host_atom_angstrom": {"within 5 Å": 2.41, "beyond": 0.6}}, "r²SCAN's other form, which is the lowest in LAK": {"bonds_angstrom": {"H205": {"Hf83": 1.99, "Hf138": 2.05}}, "new_bonds_between_host_atoms_angstrom": {"Hf83–O123": 2.15, "O116–Hf185": 2.17, "Hf126–O187": 2.38, "O130–Hf164": 2.51}, "broken_bonds_angstrom": {"Hf94–O116": 2.87, "O123–Hf185": 3.48, "Hf126–O145": 2.93, "O128–Hf129": 3.17}, "largest_move_of_a_host_atom_angstrom": {"within 5 Å": 0.87, "beyond": 0.55}}}, "other_minima_without_the_electronic_search": {"HSE06": [{"eV_higher": 0.31, "bonded_to": "two Hf"}], "r²SCAN": [{"eV_higher": 0.2, "bonded_to": "one O"}, {"eV_higher": 0.81, "bonded_to": "one O"}]}, "electrons": {"HSE06": {"oxide_edges_nearest_the_defect_in_the_clean_stack_eV": {"valence": -3.11, "conduction": 2.44}, "those_edges_as_the_layer_of_defects_shifts_them_eV": {"valence": -3.58, "conduction": 1.97}, "peaks_that_it_adds_in_that_gap": "none found", "bader_electrons_gained_by_the_electrode": 1.16, "bader_charges": {"H205": 0.62, "O113": -1.35}, "their_changes_from_the_clean_stack": {"O113": 0.01}, "shift_of_the_oxide's_bands_eV_by_distance_from_that_interface": {"4 Å": -0.49, "6 Å": -0.52, "10 Å": -0.38, "13 Å": -0.37, "15 Å": -0.21}}, "LAK": {"oxide_edges_nearest_the_defect_in_the_clean_stack_eV": {"valence": -2.5, "conduction": 2.08}, "those_edges_as_the_layer_of_defects_shifts_them_eV": {"valence": -2.69, "conduction": 1.9}, "peaks_that_it_adds_in_that_gap": [{"eV": -2.55, "state": "filled", "states_on_the_near_atoms": 0.8, "mostly_on": ["H205", "O113", "O106", "O145"]}], "bader_electrons_gained_by_the_electrode": 0.41, "bader_charges": {"H205": -0.63, "Hf83": 2.71, "Hf138": 2.72}, "their_changes_from_the_clean_stack": {"Hf83": 0.0, "Hf138": -0.05}, "spin_on_the_near_atoms_muB": 0.0, "shift_of_the_oxide's_bands_eV_by_distance_from_that_interface": {"4 Å": -0.09, "6 Å": -0.18, "10 Å": -0.15, "13 Å": -0.17, "15 Å": -0.09}}, "r²SCAN": {"oxide_edges_nearest_the_defect_in_the_clean_stack_eV": {"valence": -2.43, "conduction": 2.01}, "those_edges_as_the_layer_of_defects_shifts_them_eV": {"valence": -2.87, "conduction": 1.57}, "peaks_that_it_adds_in_that_gap": "none found", "bader_electrons_gained_by_the_electrode": 1.15, "bader_charges": {"H205": 0.61, "O113": -1.33}, "their_changes_from_the_clean_stack": {"O113": 0.0}, "spin_on_the_near_atoms_muB": 0.0, "shift_of_the_oxide's_bands_eV_by_distance_from_that_interface": {"4 Å": -0.47, "6 Å": -0.51, "10 Å": -0.39, "13 Å": -0.34, "15 Å": -0.18}}}, "run_times": ["search of the defect's forms with the learned potential PET-MAD (204 atoms): 228 s on 16 vCPUs (AMD EPYC).", "relaxation with r²SCAN, 9 runs (204 atoms): 102 to 2,245 s each on 16 vCPUs (AMD EPYC, Intel Xeon 6975P-C, Intel Xeon Platinum 8259CL, Intel Xeon Platinum 8488C).", "single point with r²SCAN, 5 runs (204 atoms): 483 to 3,152 s each on 16 vCPUs (AMD EPYC, AMD EPYC 9755, Intel Xeon).", "relaxations with a learned potential, and not DFT (204 atoms): 6 s on one shared H100.", "single point with HSE06, 3 runs (204 atoms): 61 to 1,235 s each on one H200.", "relaxation with HSE06, 2 runs (204 atoms): 37 to 61 s each on one H100.", "relaxation with HSE06, 2 runs (204 atoms): 761 to 1,091 s each on 32 vCPUs (AMD EPYC, Intel Xeon).", "single point with HSE06, 2 runs (204 atoms): 3,267 to 4,569 s each on 32 vCPUs (AMD EPYC 9755, Intel Xeon).", "single point with LAK, 3 runs (204 atoms): 6,522 to 10,616 s each on 16 vCPUs (AMD EPYC, Intel Xeon)."]}